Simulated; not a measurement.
{"formula": "Ti6Si2B", "space_group": "P-62m", "property": "Bader charges", "method": {"name": "r²SCAN, with Bader's analysis of the density", "program": "our DFT code", "known_error": "In our tests on over 100 crystals, our DFT code's and VASP's mean charges of an element differed by 0.01 e in the median, and by about 0.3 e at most, in perchlorates, where our DFT code's match a calculation with all the electrons."}, "notes": ["Sites are numbered by element in the order of the structure's list, and are given only where an element's atoms differ by 0.05 e or more.", "A Bader charge is not an oxidation state: in a salt it's usually smaller, and in an alloy it also counts how the atoms share the space.", "Our own script averages the atoms' charges, and gives any maximum of the density on a bond between two like atoms of a non-metal or metalloid to those atoms.", "Electrons between the atoms, as in an electride, count as an atom's unless the density has a maximum there."], "structure": {"cell": {"a": 6.771, "c": 3.305}, "sites": [["Ti", "3f", 0.2386, 0, 0], ["Ti", "3g", 0.5998, 0, 0.5], ["Si", "2c", "1/3", "2/3", 0], ["B", "1b", 0, 0, 0.5]], "relaxed_in": "r²SCAN", "starting_structure": "a measured one from the Crystallography Open Database"}, "values": {"mean_charges_e": {"Ti": 1.05, "Si": -2.04, "B": -2.24}, "charges_of_unlike_sites_e": {"Ti1": 1.02, "Ti2": 1.08}, "mean_basin_volumes_Å3": {"Ti": 11.6, "Si": 22.8, "B": 16.1}}, "ground_state": {"method": "r²SCAN", "program": "our DFT code", "energy_above_hull_meV_per_atom": 0, "magnetic_order": "none"}, "run_times": {"this_property": ["Our DFT code, r²SCAN single point with Bader charges (9 atoms, 960 k-points): 21 s on 4 vCPUs (AMD EPYC)."]}}